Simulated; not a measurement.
{"formula": "LaGeSe3", "space_group": "P2_1/c", "property": "refractive index and optical absorption", "method": {"name": "r²SCAN+rVV10 by independent particles, moved to HSE06's gap, without excitons, local fields, phonons or spin–orbit coupling", "program": "dft", "known_error": "In our tests on 54 crystals with direct gaps over 1.2 eV, it missed the refractive index measured below the gap by 3% on average, while Abbe numbers were about a quarter too high, and absorption near the edge was often only half the measured."}, "notes": ["r²SCAN+rVV10 misplaces the f levels of La, so the transitions from or to them are unreliable.", "The onsets share the error of HSE06's gap. In our tests on 150 semiconductors to which it gave 1 to 4 eV, HSE06 missed the measured gap by 0.3 eV on average, and was up to about 1 eV too narrow in ionic ones.", "The remaining notes are on the crystal's structure and ground state.", "The gap in r²SCAN+rVV10 is typically 20 to 30% too narrow, by our tests."], "structure": {"cell": {"a": 6.953, "b": 7.958, "c": 11.626, "beta": 124.33}, "sites": [["La", "4e", 0.2106, 0.1239, 0.2512], ["Ge", "4e", 0.1472, 0.6011, 0.0694], ["Se", "4e", 0.0839, 0.1787, 0.9351], ["Se", "4e", 0.2955, 0.6917, 0.9415], ["Se", "4e", 0.4214, 0.0245, 0.7826]], "relaxed_in": "r²SCAN+rVV10", "starting_structure": "a calculated one from the Alexandria database"}, "values": {"refractive_index_at_long_wavelengths": 2.76, "electronic_permittivity": 7.62, "refractive_index_at_589_nm": 3.02, "refractive_index_at_589_nm_by_polarisation": {"at 20° from a": 2.98, "along b": 3.03, "at 54° from c": 3.06}, "birefringence_at_long_wavelengths": 0.04, "birefringence_at_589_nm": 0.075, "abbe_number": null, "onset_of_direct_absorption_at_1_per_μm_eV": 2.59, "onset_above_band_gap_eV": 0.33, "onset_of_direct_absorption_at_10_per_μm_eV": 2.97, "direct_absorption_at_589_nm_per_μm": 0, "efficiency_of_an_ideal_solar_cell_0.5_μm_thick_by_direct_absorption_percent": 9.3}, "ground_state": {"method": "r²SCAN+rVV10", "program": "dft", "energy_above_hull_meV_per_atom": 2, "magnetic_order": "none"}, "notes_on_the_results": {"notes": ["Every transition is moved up by 0.54 eV, which makes the least direct gap 2.51 eV, as in HSE06. The band gap in HSE06 is 2.26 eV, and without phonons nothing is absorbed between the two.", "The transition across r²SCAN+rVV10's least direct gap, at Γ, is weak: its Kane energy 2|p|²/m is 0.29 eV, as a mean over polarisations. The first transition at that point whose mean Kane energy is 1 eV or more lies 0.77 eV higher.", "Some polarisation reaches 1 per μm at 2.52 eV, and at 2.81 eV all of them do, a spread of 0.29 eV. The first polarisation lies along b and the last at 26° from c, 90° apart.", "Up to 10 eV, the mean ε₂, smoothed by 0.1 eV, has a peak of 12 at 5.8 eV.", "The mean index rises by 0.3084 from 656 to 486 nm, for an Abbe number of 6.6, which doesn't count, since the crystal absorbs at or near those wavelengths.", "Sunlight (AM1.5G) offers 9.6 mA/cm² above the band gap of 2.26 eV, of which a film 500 nm thick on a mirror, with no reflection at its front, absorbs 5.2 by direct transitions. With only the radiative loss of a perfect absorber with that gap, a film's efficiency would be 9.3%."]}, "run_times": {"this_property": ["HSE06 single point with band energies (20 atoms, 24 k-points, bands at 4 k-points): 31 s on 32 vCPUs (AMD EPYC).", "r²SCAN+rVV10 single point with independent-particle optics (20 atoms, 36 k-points, 290 bands, k·p interpolation between the k-points): 52 s on 16 vCPUs (AMD EPYC).", "r²SCAN+rVV10 single point with independent-particle optics (20 atoms, 36 k-points, 1 k-point for the optics, 84 empty bands): 30 s on 16 vCPUs (AMD EPYC).", "Together these used 38 vCPU-minutes."]}}